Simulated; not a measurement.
{"formula": "LiF", "space_group": "Fm-3m", "property": "the optical frequencies, with the atoms that move in each", "method": {"name": "lattice dynamics at Γ, starting from the crystal as relaxed in AM05", "program": "VASP 6.6.1", "run_in": "AM05", "as_run": ["VASP calculated the vibrations at Γ from displacements in AM05, for the relaxed crystal."], "in_general": "The harmonic frequencies at the zone centre of the primitive cell are calculated in the ground state's own method and magnetic order, for a metal or an insulator. They leave out the longitudinal shift, anharmonicity and the rest of the zone, so they can't show that a crystal is stable. Against 15 or more crystals' measurements, r²SCAN's and HSE06's highest frequency was typically 2 or 3% off, more if soft. Our DFT code gives the force constants, or VASP the forces on displaced atoms, from which our own scripts take them. The scripts impose the crystal's symmetry and the acoustic sum rule, and find the modes."}, "notes": ["VASP calculated the vibrations at Γ from displacements in AM05, for the relaxed crystal."], "structure": {"cell": {"a": 4.039}, "sites": [["Li", "4a", 0, 0, 0], ["F", "4b", 0.5, 0.5, 0.5]], "relaxed_in": "AM05", "starting_structure": "a measured one from the Crystallography Open Database"}, "values": {"lowest_optical_vibration_at_Γ_in_cm⁻¹": 284, "highest_vibration_at_Γ_without_the_longitudinal_shift_in_cm⁻¹": 284}, "notes_on_the_results": {"notes": ["Optical vibrations at Γ in cm⁻¹: 284 (×3). Its kinetic energy is 73% Li and 27% F. In a polar crystal these are the transverse frequencies.", "Each element's frequency in cm⁻¹, if one of its atoms moved in every primitive cell, all in step, with the other atoms held, as a root mean square over sites and directions: Li 243 and F 147. That leaves out the forces between an atom and its own copies, the nearest 2.9 Å away, so an atom that moved alone could be far faster. The root mean square of all the frequencies at Γ, with the three acoustic ones as zero, is 201 cm⁻¹."]}, "run_times": {"this_calculation": ["VASP, AM05 forces in one displaced cell for Γ phonons, 2 runs (2 atoms, 8×8×8 k-mesh): 9 to 10 s each on 16 vCPUs (AMD EPYC)."]}}